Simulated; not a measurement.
{"formula": "NdMnSbO", "space_group": "P4/nmm", "property": "Mössbauer parameters", "of": {"nucleus": "121Sb"}, "method": {"name": "r²SCAN", "program": "our DFT code", "known_error": "In our tests its isomer shifts missed 16 measured ones by 0.5 mm/s on average, and its quadrupole couplings missed 83 measured ones of various elements, three of them Sb's, by 10% in the median."}, "notes": ["The parameters are for atoms at rest. Velocities are for the γ ray of 37.13 keV. The coupling is eQVzz, for the ground level's tabulated quadrupole moment Q of −543 mb (Stone, IAEA, INDC(NDS)-0833, 2021).", "The hyperfine field rests on the calculated magnetic order, leaves out its orbital and dipolar parts, and isn't given as a value. At Sb in Pd₂MnSb it was 15% too large (Phys. Rev. C 13, OSTI 7362589).", "The isomer shift is against InSb, from the density at the nucleus by a straight line that is fitted to the measured shifts of 16 sites. In our tests that line put InSb itself at +0.47 mm/s, and not at zero. How well it ranks similar crystals hasn't been tested. Any hyperfine field from the 4f moments of Nd is left out.", "Spin–orbit coupling is left out, which can move the gradients at and beside Sb. In our tests it moved some heavy elements' by next to nothing, and Bi's in Bi₂Se₃ by over half.", "The gradients are those of the magnetic state, whose order, uneven filling of the orbitals or slight distortion can give a site a gradient or an asymmetry that the structure's symmetry forbids.", "The remaining notes are on the crystal's structure and ground state.", "Nd is calculated as trivalent, with its 4f electrons held in the core, so their moment and levels are left out. Its PAW file is pslibrary's, regenerated with an added f projector that was set by agreement with VASP.", "The ground state's values with spin–orbit coupling are our DFT code's without it, plus the changes that VASP finds in r²SCAN, since our DFT code can't add it with our PAW files that hold 4f electrons in the core.", "r²SCAN can choose the wrong magnetic order, or give one to a crystal that really has none."], "caution": "The crystal's structure or ground state is in some doubt; see the notes after the results.", "values": {"sites": {"Sb": {"isomer_shift_mm_per_s": 1.29, "quadrupole_coupling_mm_per_s": 1.56, "Vzz_1e21_V_per_m2": -3.57, "asymmetry": 0, "Vzz_axis": "along c", "contact_hyperfine_field_T": null}}}, "structure": {"origin_choice": 2, "cell": {"a": 4.184, "c": 9.563}, "sites": [["Nd", "2c", 0.25, 0.25, 0.3837], ["Mn", "2a", 0.75, 0.25, 0], ["Sb", "2c", 0.25, 0.25, 0.8185], ["O", "2b", 0.75, 0.25, 0.5]], "relaxed_in": "r²SCAN", "starting_structure": "a calculated one from the Materials Project"}, "ground_state": {"method": "r²SCAN", "program": "our DFT code", "energy_above_hull_meV_per_atom": 0, "magnetic_order_without_4f_moments": "antiferromagnetic"}, "notes_on_the_results": {"notes": ["At Sb the calculation gives a contact hyperfine field of zero.", "By Löwdin's projections, Sb's valence shell holds 1.67 s and 4.28 p electrons, of which the p orbital along the axis of Vzz holds 1.44 electrons, and the two across it 1.42 each on average. These counts move charge from anions to cations, so they compare only between sites with like neighbours, and to about 0.03 electron. In our tests an imbalance of under 0.2 electron followed the gradient poorly. In a few test crystals an s electron was worth about −19 mm/s of shift, and a p electron +1.", "The remaining notes are on the crystal's structure and ground state.", "Without a U, the gap in r²SCAN of a compound with moments on an open d shell can be several times too narrow."]}, "run_times": {"this_property": ["Our DFT code, r²SCAN single point with electric field gradients (8 atoms, 256 k-points, spin-polarised): 36 s on 4 vCPUs (AMD EPYC).", "Our DFT code, r²SCAN single point (8 atoms, 256 k-points, spin-polarised): 40 s on 4 vCPUs (AMD EPYC).", "Together these used 5.1 vCPU-minutes."]}}